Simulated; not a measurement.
{"formula": "LaRhSn5", "space_group": "P4/mmm", "property": "Bader charges", "method": {"name": "r²SCAN, with Bader's analysis of the density", "program": "our DFT code", "known_error": "In our tests on over 100 crystals, our DFT code's and VASP's mean charges of an element differed by 0.01 e in the median, and by about 0.3 e at most, in perchlorates, where our DFT code's match a calculation with all the electrons."}, "notes": ["Sites are numbered by element in the order of the structure's list, and are given only where an element's atoms differ by 0.05 e or more.", "A Bader charge is not an oxidation state: in a salt it's usually smaller, and in an alloy it also counts how the atoms share the space.", "Our own script averages the atoms' charges, and gives any maximum of the density on a bond between two like atoms of a non-metal or metalloid to those atoms.", "Electrons between the atoms, as in an electride, count as an atom's unless the density has a maximum there.", "The values leave out spin–orbit coupling.", "The remaining notes are on the crystal's structure and ground state.", "r²SCAN puts grey tin, the reference for Sn, about 0.1 eV per atom too far below white tin, the metal (against the real difference in Mehl et al., arXiv:2010.07168). So a metal's formation energy can be about 0.1 eV too high for each Sn atom, as our fit to measured intermetallics also finds, with a wide scatter. That changes its energy above the hull only where elemental Sn is a competing phase."], "values": {"mean_charges_e": {"La": 1.37, "Rh": -0.84, "Sn": -0.11}, "charges_of_unlike_sites_e": {"Sn1": -0.4, "Sn2": -0.03}, "mean_basin_volumes_Å3": {"La": 22.3, "Rh": 20.5, "Sn": 26.1}}, "structure": {"cell": {"a": 4.71, "c": 7.824}, "sites": [["La", "1a", 0, 0, 0], ["Rh", "1b", 0, 0, 0.5], ["Sn", "1c", 0.5, 0.5, 0], ["Sn", "4i", 0, 0.5, 0.3083]], "relaxed_in": "r²SCAN", "starting_structure": "a calculated one from the Alexandria database"}, "ground_state": {"method": "r²SCAN", "program": "our DFT code", "energy_above_hull_meV_per_atom": 79, "magnetic_order": "none"}, "run_times": {"this_property": ["Our DFT code, r²SCAN single point with Bader charges (7 atoms, 512 k-points): 19 s on 4 vCPUs (AMD EPYC)."]}}